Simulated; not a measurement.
{"formula": "Ni7Pt", "space_group": "Fm-3m", "property": "magnetic moments under pressure", "method": {"name": "r²SCAN, from cells of slightly less and more volume with the shape and atoms relaxed, at 0 K", "program": "dft", "known_error": "In our tests of r²SCAN on three strongly magnetic metals, the net moment's fall with pressure was within 12% of the measured one in two of them, but three times too small in YFe₂, and in 29 crystals whose d ln m/d ln V was 1 or more, another meta-GGA found no magnetic order in half, and typically differed by a factor of two in the rest."}, "notes": ["The values leave out spin–orbit coupling.", "The remaining notes are on the crystal's structure and ground state.", "r²SCAN can give a metal moments that are too large, or that the real one lacks, and can choose the wrong order."], "caution": "Some of these results are doubtful; see the notes after them.", "values": {"log_moment_slope_with_log_volume": 0.92, "hydrostatic_bulk_modulus_GPa": 214}, "structure": {"cell": {"a": 7.119}, "sites": [["Ni", "4a", 0, 0, 0], ["Ni", "24d", 0, 0.25, 0.25], ["Pt", "4b", 0.5, 0.5, 0.5]], "relaxed_in": "r²SCAN", "starting_structure": "a calculated one from the Alexandria database"}, "ground_state": {"method": "r²SCAN", "program": "dft", "energy_above_hull_meV_per_atom": 10, "magnetic_order": "ferromagnetic"}, "notes_on_the_results": {"notes": ["With 2% less and more volume (steps of 0.02 in ln V), and the shape and atoms relaxed, in the same magnetic order, the pressure changes by +4.49 and −4.05 GPa, which is a bulk modulus of 214 GPa.", "The integral of the spin density's size, which is 0.85 μB per atom, changes by −1.94% when squeezed and by +1.74% when stretched, so d ln m/d ln V is 0.92. The net moment changes by −0.097 and +0.081 μB per formula unit.", "Its elastic constants didn't settle whether the structure is mechanically stable, and these results are for it with its symmetry kept."]}, "run_times": {"this_property": ["r²SCAN relaxation in a fixed cell, 3 runs (8 atoms, 1,024 k-points, spin-polarised, 1 step): 5 to 8 s each on 16 vCPUs (AMD EPYC), summing to 21 s."]}}